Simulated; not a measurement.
{"formula": "YMg0.733Zn0.267", "space_group": "Pm-3m", "property": "random alloy", "of": {"alloy": "YMg1-xZnx", "x": 0.267}, "method": {"name": "r²SCAN on a special quasirandom cell of 60 atoms, at 0 K and without the entropy of mixing", "program": "The DFT code, and icet 4.0 for the arrangement", "known_error": "We have no test on such alloys, and in our tests on eight alloys of two metals, the mixing energy missed the measured or fitted one by 17 meV per atom on average, and by 48 in Cu–Au."}, "notes": ["Neither end member was found to have moments, and the cell was calculated without spin.", "The distances are means over each shared site's 8 nearest atoms.", "The formation energy is relative to hcp Y (ferromagnetic in r²SCAN, unlike the real metal; the moments lower that metal by about 40 meV per Y atom), hcp Mg and hcp Zn."], "values": {"mixing_energy_meV_per_atom": 15.8, "interaction_parameter_eV_per_shared_site": 0.162, "formation_energy_eV_per_atom": -0.169, "density_g_per_cm3": 3.92, "volume_Å3_per_atom": 26.27, "volume_above_vegards_law_percent": -0.3, "mean_nearest_neighbour_distances_Å": {"Y–Mg": 3.28, "Y–Zn": 3.17}}, "structure": {"cell": {"a": 3.745}, "sites": [["Y", "1a", 0, 0, 0], [{"Mg": 0.733, "Zn": 0.267}, "1b", 0.5, 0.5, 0.5]], "relaxed_in": "r²SCAN", "starting_structure": "one between the relaxed YMg and YZn, both begun in the structure of YMg, which is a measured one from the Crystallography Open Database"}, "ground_state": {"method": "r²SCAN", "program": "dft", "energy_above_hull_meV_per_atom": 16}, "notes_on_the_results": {"notes": ["The mixing energy takes the end members on the cell's own k-points, and would be 15.7 meV per atom with them on their usual meshes. In our tests on small cells of metals, the k-points left errors of up to 4 meV per atom in the mixing energy.", "The structure is the supercell's average, in YMg's symmetry, and the atoms lie up to 0.25 Å from its sites. A learned potential took the relaxation's first steps, and DFT finished it."]}, "run_times": {"this_property": ["r²SCAN single point, 9 runs: from 2 s (2 atoms, 11×11×11 k-mesh, light settings) to 5 s (4 atoms, 512 k-points, spin-polarised, light settings) on 4 vCPUs (AMD EPYC), summing to 30 s.", "r²SCAN relaxation, 2 runs (2 atoms): 3 s (13×13×13 k-mesh, 2 steps) and 5 s (4,000 k-points, 4 steps) on 4 vCPUs (AMD EPYC).", "r²SCAN single point with band energies (2 atoms, 864 k-points, bands at 140 k-points): 3 s on 4 vCPUs (AMD EPYC).", "The learned potential PET-MAD, first guess at the structure, which DFT may not use (2 atoms): 17 s on 4 vCPUs (AMD EPYC).", "r²SCAN single point, 15 runs: from 4 s (2 atoms, 256 k-points, spin-polarised) to 27 s (2 atoms, 2,160 k-points) on 4 vCPUs (AMD EPYC), summing to 2.1 min.", "r²SCAN single point (60 atoms, 72 k-points): 2.5 min on 16 vCPUs (AMD EPYC).", "r²SCAN relaxation, 3 runs (2 atoms, 4 steps): from 9 s to 11 s (both of those: 2,048 k-points, spin-polarised) on 4 vCPUs (AMD EPYC), summing to 30 s.", "r²SCAN relaxation (60 atoms, 36 k-points, 4 steps): 2.3 min on 16 vCPUs (AMD EPYC).", "r²SCAN single point with band energies (2 atoms, 11×11×11 k-mesh, bands at 176 k-points): 5 s on 4 vCPUs (AMD EPYC).", "The learned potential PET-MAD, relaxations of the shaken end members, with the choice of their supercell (60 atoms): 29 s on 4 vCPUs (AMD EPYC).", "icet and the learned potential PET-MAD, search for a special quasirandom structure, and its relaxation to start DFT from (60 atoms): 58 s on 4 vCPUs (AMD EPYC).", "Together these used 97 vCPU-minutes.", "Its runs, timed or not, include those on its pure end members."]}}